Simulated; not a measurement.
{"formula": "HgSe", "space_group": "P3_221", "property": "point defect", "of": {"defect": "Co on Hg's site"}, "method": {"name": "r²SCAN+rVV10 supercell at one k-point, searched from several starting structures in PBEsol, corrected for its size, and set against HSE06's band edges", "program": "VASP 6.6.1, with our DFT code for the band edges and the permittivity, and pydefect 0.10.1 for the correction", "known_error": "Twenty-nine levels of Ti to Cu, nearly all in tetrahedral semiconductors, were 0.2 eV from measured ones on average, but both in gaps of over 3.5 eV were 0.8 too high; formation energies were 0.5 eV off for Schottky and Frenkel pairs, nearly all in halides, and a like calculation of neutral oxygen vacancies was 0.8 eV off."}, "notes": ["Charges from +3 to −3 were calculated, in a supercell of 54 atoms whose images lie 12.3 Å apart. There, at one mean-value k-point, away from Γ, VASP relaxed 44 defect structures with PBEsol, and then, with r²SCAN+rVV10, the best at each charge that the defect held. A relaxation stops, often at its first step in the second functional, once it is predicted to gain under 4 meV more in the first or 8 meV in the second, and that gain is counted. One that runs out of steps may have up to 50 meV left. The size correction (after Kumagai and Oba) uses a static permittivity of 20 to 29 by axis.", "The remaining notes are on the crystal's structure and ground state.", "Without spin–orbit coupling, a narrow gap in r²SCAN+rVV10 of a compound of Sb, Te, Hg or Tl can be too wide as well as too narrow."], "caution": "Some of these results are doubtful; see the notes after them.", "structure": {"cell": {"a": 4.299, "c": 9.793}, "sites": [["Hg", "3a", 0.3041, 0, "2/3"], ["Se", "3b", 0.4857, 0, "1/6"]], "relaxed_in": "r²SCAN+rVV10", "starting_structure": "a calculated one from the Materials Project"}, "values": {"host_band_gap_eV": 1.42, "stable_charges": [1, 0, -1], "further_charges_may_be_stable": true, "transition_levels": [{"charges": "+1/0", "above_valence_band_eV": 0.15, "below_conduction_band_eV": 1.28}, {"charges": "0/-1", "above_valence_band_eV": 1.38, "below_conduction_band_eV": 0.04}], "formation_energy_with_fermi_level_at_valence_band_top_eV": {"+3": 1.07, "+2": 0.58, "+1": 0.4, "0": 0.55, "-1": 1.93}, "formation_energy_with_fermi_level_in_mid_gap_eV": 0.55, "growth_for_these_energies": {"favours_the_defect": "most", "chemical_potentials_from_elements_at_0_K_eV": {"Co": -0.13, "Hg": 0.0}, "in_equilibrium_with": ["elemental Hg", "solid Co₃Se₄ from the Materials Project"]}, "unpaired_electrons": {"+1": null, "0": 3, "-1": 2}}, "ground_state": {"method": "r²SCAN+rVV10", "program": "our DFT code", "energy_above_hull_meV_per_atom": 0, "magnetic_order": "none"}, "notes_on_the_results": {"notes": ["Aligned by the mean electrostatic potential, HSE06's valence-band top lies 0.24 eV below r²SCAN+rVV10's, and its conduction-band bottom 0.16 eV above r²SCAN+rVV10's, whose gap is 1.02 eV with the supercell's settings. These values leave out spin–orbit coupling, which narrows the ground state's gap by 0.02 eV. Unless it is said below, a deep level stays put while those edges move, so its depth changes by that edge's shift.", "At a charge of +1, with two unpaired electrons and 88% of the atoms' spin on one Co, it has 4 Se at 2.36 to 2.45 Å, where Hg had 2 Se at 2.52 Å, and lies 0.4 Å off the site. At a charge of 0, with three unpaired electrons and 88% of the atoms' spin on one Co, it has 4 Se at 2.38 to 2.50 Å, where Hg had 2 Se at 2.52 Å, and lies 0.4 Å off the site. At a charge of −1, with two unpaired electrons and 94% of the atoms' spin on one Co, it has 4 Se at 2.42 to 2.51 Å, where Hg had 2 Se at 2.52 Å, and lies 0.3 Å off the site.", "At a charge of +3 it or the atoms near it can rearrange, but the best such structure that was found misses being stable by 0.67 eV where it comes nearest: it has 4 Se at 2.19 to 2.29 Å, where Hg had 2 Se at 2.52 Å, and lies 1.3 Å off the site, and one Se atom has moved 1.1 Å towards the defect's site.", "Where Co has a partly filled d or f shell, its levels are less sure, since r²SCAN misplaces such a shell. The spin isn't settled, since with four unpaired electrons the charge of +1 lies only about 0.12 eV higher than with two. At a charge of −3 a state with two unpaired electrons lay lowest in PBEsol, but had some of its charge in a band. So the one that was kept, with no unpaired electrons, may be an excited state, and that charge more stable than it seems.", "With the Fermi level at the valence-band top, the formation energy is 6.14 eV at a charge of −3. By these runs that charge is never stable, and in a larger cell the defect may not keep it.", "At a charge of +2, where it isn't stable, the last carriers may be the band's own, which only so small a cell holds near the defect. The level (+1/0) lies inside r²SCAN's own valence band, and would leave the gap if it moved with that edge to HSE06's. The level (0/−1) lies inside r²SCAN's own conduction band, and would leave the gap if it moved with that edge to HSE06's. The level (0/−1) lies so near the conduction-band bottom that the charge −1 may not be stable. Only the nearest neighbours are listed, so longer bonds may be left out."]}, "run_times": {"this_property": ["Our DFT code, r²SCAN single point, 2 runs (6 atoms): 6 s (81 k-points) and 8 s (243 k-points) on 4 vCPUs.", "Our DFT code, r²SCAN single point with band energies, 5 runs (6 atoms): from 3 s (81 k-points, bands at 19 k-points) to 16 s (81 k-points, bands at 69 k-points) on 4 vCPUs, summing to 39 s.", "Our DFT code, HSE06 single point with band energies (6 atoms, 144 k-points, bands at 2 k-points): 47 s on 16 vCPUs (AMD EPYC).", "Our DFT code, r²SCAN DFPT Γ-point phonons, permittivity and Born charges with their ground state (6 atoms, 196 k-points, further k-points of its own for the field's response): 79 s on 4 vCPUs (AMD EPYC 9R45).", "pydefect, finite-size charge corrections, 47 runs: 2 s each on 4 vCPUs, summing to 94 s.", "Its runs, timed or not, include those on the perfect crystal, and any on an element, but not those behind its hull of competing phases."]}}